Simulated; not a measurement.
{"formula": "Ca3Te2", "space_group": "R-3m", "property": "one free layer's structure and bands, and the energy to peel it off the crystal", "method": {"name": "r²SCAN+rVV10", "program": "dft", "known_error": "In our tests its exfoliation energies lay within the wide scatter of measurements for three crystals and 35% under the one measurement for a fourth, and of gapless layers only graphene has been compared, whose work function it put 0.3 eV too low."}, "notes": ["The layer's values leave out spin–orbit coupling.", "The layer was relaxed with about 14 Å of vacuum between its images, keeping its symmetry, and wasn't tested for distortions or unstable vibrations. Its cell is converged to about 0.3% by its stress, with any steps made between relaxations in fixed cells.", "The space group and the ground state are the bulk crystal's, as are the sizes of the errors in the later notes, though their warnings about the method hold for the layer too."], "caution": "Some of these results are doubtful; see the notes after them.", "structure": {"free_layer": {"layer_group_in_its_standard_setting": "p-3m1", "cell": {"a": 4.334, "b": 4.334, "gamma": 120.0}, "columns": ["element", "x", "y", "height_Å"], "atoms": [["Ca", 0.3333, 0.6667, -3.776], ["Ca", 0.0, 0.0, 0.0], ["Ca", 0.6667, 0.3333, 3.776], ["Te", 0.6667, 0.3333, -1.894], ["Te", 0.3333, 0.6667, 1.894]], "relaxed_in": "r²SCAN+rVV10"}, "bulk_crystal": {"cell": {"a": 4.385, "c": 32.318}, "sites": [["Ca", "3a", 0, 0, 0], ["Ca", "6c", 0, 0, 0.2171], ["Te", "6c", 0, 0, 0.3913]], "relaxed_in": "r²SCAN+rVV10", "starting_structure": "a calculated one from the Alexandria database"}}, "values": {"exfoliation_energy_meV_per_Å2": 82.6, "exfoliation_energy_meV_per_atom": 275, "exfoliation_energy_from_a_better_stacking_meV_per_Å2": 84.7, "layer_band_gap_eV": 0.0, "layer_states_at_fermi_level_per_eV_per_atom": 0.68, "layer_work_function_eV": 3.72, "layer_magnetic_order": "none", "layer_thickness_between_outermost_nuclei_Å": 7.55, "layer_strain_when_freed_percent": -1.2, "layer_spacing_in_the_crystal_Å": 10.77, "shortest_contact_between_layers_Å": 4.13}, "ground_state": {"method": "r²SCAN+rVV10", "program": "dft", "energy_above_hull_meV_per_atom": 101, "magnetic_order": "none"}, "notes_on_the_results": {"notes": ["By an estimate from runs of rigid layers, the crystal would gain 2.1 meV/Å² by sliding its layers to another stacking.", "The shortest contact between the crystal's layers is Ca–Ca, which may be partly a chemical bond, unlike those in the van der Waals crystals of our tests."]}, "run_times": {"this_property": ["r²SCAN+rVV10 single point, 5 runs (5 atoms, 1,183 k-points): 4 to 13 s each on 16 vCPUs (AMD EPYC), summing to 38 s.", "r²SCAN+rVV10 single point, 2 runs (5 atoms, 169 k-points, cell with vacuum): 14 s each on 4 vCPUs (Intel Xeon).", "r²SCAN+rVV10 relaxation in a fixed cell, 3 runs (5 atoms, 169 k-points, cell with vacuum, 3 steps): 4 to 7 s each on 16 vCPUs, summing to 17 s.", "r²SCAN+rVV10 single point with band energies (5 atoms, 169 k-points, bands at 99 k-points, cell with vacuum): 6 s on 16 vCPUs (Intel Xeon).", "Together these used 18 vCPU-minutes."]}}